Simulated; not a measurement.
{"formula": "SrIn2O4", "space_group": "Pnma", "property": "point defect", "of": {"defect": "interstitial O"}, "method": {"name": "HSE06 supercell at one k-point, with the atoms relaxed from where r²SCAN left them after a search in PBEsol, and corrected for its size, with r²SCAN's changes of energy in a larger supercell of 168 atoms", "program": "VASP 6.6.1, with our DFT code for the band gap and the permittivities, and pydefect 0.10.1 for the correction", "known_error": "This sort of defect wasn't checked systematically, but donors' levels deeper than 0.1 eV were 0.3 eV from measured ones on average, and anion vacancies' 0.5 eV; those tests had no larger supercell and no relaxation in the hybrid."}, "notes": ["Charges from +2 to −2 were calculated, in a supercell of 84 atoms whose images lie 9.8 Å apart. There, at one mean-value k-point, away from Γ, VASP relaxed 49 defect structures with PBEsol, and then, with r²SCAN, the best at each charge that the defect held. A relaxation stops, often at its first step in the second functional, once it is predicted to gain under 4 meV more in the first or 8 meV in the second, and that gain is counted. One that runs out of steps may have up to 50 meV left. The size correction (after Kumagai and Oba) uses a static permittivity of 12.5 to 14.5 by axis.", "Each charge's spin was chosen at a k-point that splits degenerate levels, and in PBEsol unless another came close there, so a higher one may be the true one. Only its likeliest places were calculated, so a lower one may have been missed. Only the nearest neighbours are listed, so longer bonds may be left out.", "The remaining notes are on the crystal's structure and ground state.", "The gap in r²SCAN is typically 20 to 30% too narrow, by our tests."], "caution": "Some of these results are doubtful; see the notes after them.", "structure": {"cell": {"a": 9.85, "b": 3.276, "c": 11.531}, "sites": [["Sr", "4c", 0.2442, 0.25, 0.1526], ["In", "4c", 0.0695, 0.25, 0.3887], ["In", "4c", 0.0812, 0.25, 0.8939], ["O", "4c", 0.0805, 0.25, 0.5745], ["O", "4c", 0.2933, 0.25, 0.8334], ["O", "4c", 0.3792, 0.25, 0.5211], ["O", "4c", 0.4773, 0.25, 0.2828]], "relaxed_in": "r²SCAN", "starting_structure": "a measured one from the Crystallography Open Database"}, "values": {"host_band_gap_eV": 3.48, "stable_charges": [2, 0, -2], "transition_levels": [{"charges": "+2/0", "above_valence_band_eV": 0.85, "below_conduction_band_eV": 2.63}, {"charges": "0/-2", "above_valence_band_eV": 3.02, "below_conduction_band_eV": 0.46}]}, "ground_state": {"method": "r²SCAN", "program": "our DFT code", "energy_above_hull_meV_per_atom": 0, "magnetic_order": "none"}, "notes_on_the_results": {"notes": ["VASP then relaxed the perfect cell and five of the defect's structures in HSE06, on the same lattice. The perfect cell's atoms moved by up to 0.01 Å, which gained 0.02 eV, and the defect's structures were given the same moves beforehand. The valence-band top is the perfect cell's highest level, moved by r²SCAN's step from its k-point to the true top. The gap of 3.48 eV is HSE06's by our DFT code on r²SCAN's structure, plus the 0.02 eV by which relaxing widened it at the cell's k-point.", "With r²SCAN, VASP also relaxed the states that are stable or nearly so in a larger supercell, of 168 atoms whose images lie 13.9 Å apart, and corrected them likewise. That changed their energies by −0.11 eV at +2, −0.04 eV at +1, −0.02 eV at 0, +0.01 eV at −1 and +0.04 eV at −2. HSE06 wasn't run in that cell, and its energies at those charges are given the same changes.", "As the Fermi level rises through the gap, the defect's charge goes from +2 to 0, then −2. (+2/0) lies 0.85 eV above the valence-band top and 2.63 eV below the conduction-band bottom. It takes more than one electron at once (negative U), and there the charge +1 lies 0.12 eV higher. (0/−2) lies 3.02 eV above the valence-band top and 0.46 eV below the conduction-band bottom. It takes more than one electron at once (negative U), and there the charge −1 lies 0.12 eV higher.", "Counting from the valence-band top, the study from r²SCAN's energies, in HSE06's gap of 3.46 eV on r²SCAN's structure, has (+2/+1) at 0.63 eV; (+1/0) at 0.90 eV; (0/−1) at 2.94 eV; (−1/−2) at 2.98 eV.", "At a charge of −2, it has 3 In at 2.28 to 2.41 Å, 2 Sr at 2.31 Å and 4 O at 2.42 to 2.74 Å, and one O atom has moved 1.3 Å away from it. At a charge of 0, it has 1 O at 1.45 Å. At a charge of +2, it has 2 O at 1.44 Å.", "The defect's own relaxation in HSE06 gained 0.18 eV at +2, 0.14 eV at +1, 0.06 eV at 0, 0.01 eV at −1 and 0.02 eV at −2.", "The following capture's numbers are only for information, and aren't settled, since one of its two states isn't counted as stable. At a charge of +2 the defect can capture an electron from the conduction-band bottom, which frees 2.51 eV. Its luminescence isn't settled, since with the atoms held the charge of +1 didn't stay on the defect, so these numbers are only for information. The atoms then move, by 7.6 amu^½ Å in mass-weighted distance, and give 2.98 eV to phonons, which is more than that, so it gives off no light. Of that relaxation, 0.26 eV is the correction for the cell's size, mostly for the ions' polarisation beyond it. The motion and its forces are only those within the cell. By the forces that set off that motion, the phonons' mean energy is 6 meV, and so the Huang–Rhys factor is 521. The two states' parabolas cross 0.02 eV up, which is the classical barrier to capture without light. Any error in HSE06's gap passes into these energies. This capture is at the level (+2/+1), 0.98 eV above the valence-band top and 2.51 eV below the conduction-band bottom. That isn't among the levels above, since the state at a charge of +1 misses being stable by 0.12 eV where it comes nearest. In that state, with one unpaired electron and 68% of the atoms' spin on two O, it has 1 O at 1.36 Å.", "HSE06 often makes so wide a gap too narrow, by a few tenths of an eV or, in the widest, by over 2 eV, so levels may lie further from one edge or both than is given, and one just inside the true gap may be missed."]}, "run_times": {"this_property": ["Our DFT code, r²SCAN single point (28 atoms, 24 k-points): 14 s on 4 vCPUs (Intel Xeon 6975P-C).", "Our DFT code, HSE06 single point with band energies (28 atoms, 24 k-points, bands at 7 k-points): 2.5 min on 16 vCPUs (AMD EPYC).", "Our DFT code, r²SCAN single point with band energies (28 atoms, 81 k-points, bands at 4 k-points): 41 s on 4 vCPUs (Intel Xeon Platinum 8259CL).", "Our DFT code, r²SCAN DFPT Γ-point phonons, permittivity and Born charges with their ground state (28 atoms, 48 k-points, further k-points of its own for the field's response): 22 min on 4 vCPUs (Intel Xeon Platinum 8259CL).", "pydefect, finite-size charge corrections, 49 runs: 2 to 3 s each on 4 vCPUs, summing to 2.1 min.", "Its runs, timed or not, include those on the perfect crystal, and the semilocal search for the defect's structures."]}}